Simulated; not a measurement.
{"formula": "Tb5Sb3", "space_group": "P6_3/mcm", "property": "orbital make-up of the electronic states", "method": {"name": "r²SCAN+rVV10, with Löwdin's projections of the states", "program": "our DFT code", "known_error": "In our tests on 61 crystals, our DFT code and VASP agreed within 0.05 eV on a centre and 1 point on a share nine times in ten, but another choice of orbitals often changes a share by 10 to 60% of itself, and typically moves a centre by 0.1 eV, or by 0.3 for an early metal's d and 0.7 for a metal's p."}, "notes": ["Our DFT code projects the states on free atoms' orbitals, made orthogonal by Löwdin's method, and our own script averages over energy, so counts and shares are approximate.", "A shell's centre is the mean energy of the middle 80% of its filled states, over all its element's atoms, and its marks are the means around their 10% and 90% points. Its count includes its share of the bonds, so a formally empty shell has one too.", "Energies are from the Fermi level, and states are counted down to −17 eV. A shell may have gaps between its marks, so its centre is a mean and needn't be a level. Weight in a distant band can pull a mark far out, and the centre too.", "Densities of states are of both spins, and are converged to about 5%, except beside narrow peaks and in dips. Those at the Fermi level are averaged over about 0.1 eV, so beside a steep edge they take in its tail.", "The rest of the states lies in shells that aren't named, such as most elements' outer s, or in no orbital, as between the atoms. Most metals' empty p shells aren't projected on, so their neighbours' counts and shares take in part of that weight.", "The d shell of Tb is wide enough to take in part of the neighbours' states, so its weight in the filled states and at the Fermi level can be too high.", "These states are calculated without spin–orbit coupling, which would split Sb 5p.", "The remaining notes are on the crystal's structure and ground state.", "Tb is calculated as trivalent, with its 4f electrons held in the core, so their moment and levels are left out. Its PAW file is pslibrary's, regenerated with an added f projector that was set by agreement with VASP.", "The ground state's values with spin–orbit coupling are our DFT code's without it, plus the changes that VASP finds in r²SCAN, since our DFT code can't add it with our PAW files that hold 4f electrons in the core."], "caution": "The crystal's structure or ground state is in some doubt; see the notes after the results.", "values": {"filled_shells": {"Tb 5d": {"electrons_per_atom": 2.3, "centre_eV": -1.96, "lower_mark_eV": null, "upper_mark_eV": -0.2}, "Sb 5s": {"electrons_per_atom": 1.5, "centre_eV": -9.89, "lower_mark_eV": -10.5, "upper_mark_eV": -8.5}, "Sb 5p": {"electrons_per_atom": 3.7, "centre_eV": -3.15, "lower_mark_eV": -4.6, "upper_mark_eV": -1.9}}, "states_at_the_fermi_level_per_eV_per_atom": 0.68, "mean_states_per_eV_per_atom_in_ranges_from_the_fermi_level": {"−1.5 to 0 eV": 0.51, "−0.3 to 0 eV": 0.73, "0 to 0.3 eV": 0.6, "0 to 1.5 eV": 0.72}, "shares_at_the_fermi_level_percent": {"Tb 5d": 89, "Sb 5p": 5, "the rest": 6}, "states_at_the_fermi_level_per_eV_per_atom_of_its_element": {"Tb 5d": 0.97, "Sb 5s": 0.006, "Sb 5p": 0.082}}, "structure": {"cell": {"a": 8.967, "c": 6.272}, "sites": [["Tb", "4d", "1/3", "2/3", 0], ["Tb", "6g", 0.2483, 0, 0.25], ["Sb", "6g", 0.6128, 0, 0.25]], "relaxed_in": "r²SCAN+rVV10", "starting_structure": "a calculated one from the Materials Project"}, "ground_state": {"method": "r²SCAN+rVV10", "program": "our DFT code", "energy_above_hull_meV_per_atom": 0, "magnetic_order_without_4f_moments": "antiferromagnetic", "kind_of_order_is_decided_in_this_method": false}, "notes_on_the_results": {"notes": ["Part of Tb 5d lies far down, among the s bands, which pull its lower mark down to −6.5 eV, so that isn't given as a value.", "Within 1.5 eV of the Fermi level the density of states, per eV and atom and averaged over about 0.1 eV, is highest (1.13) at +1.15 eV. Within 1.5 eV of the Fermi level it is lowest (0.029) at −1.30 eV.", "The remaining notes are on the crystal's structure and ground state.", "Learned potentials relaxed some other structures of this formula and put them higher, and DFT didn't calculate them, so one may still be lower.", "The magnetic order is undecided, since the lowest states are too close to rank with confidence. DFT often gives a metal weak moments, outside its 4f shells, that the real one lacks, so this one's may not be real."]}, "run_times": {"this_property": ["Our DFT code, r²SCAN+rVV10 single point with density of states (16 atoms, 150 k-points, 891-point k-mesh for the density of states, spin-polarised): 3.5 min on 16 vCPUs (AMD EPYC)."]}}